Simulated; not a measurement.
{"formula": "Sr4SnSe5", "space_group": "I4", "property": "surface energy and band edges", "of": {"face": "(1 0 0)", "termination": "half a plane of SnSe, with SrSe at 0.98 Å beneath it as cut"}, "method": {"name": "r²SCAN+rVV10 on a slab, with HSE06 for the band edges that are marked so", "program": "dft", "known_error": "In our tests on ten faces, ionisation energies were on average 0.4 eV off in HSE06 and 0.8 in r²SCAN, and up to 1.1 and 1.7 too low (MgO), and seven faces' affinities 0.3 and 0.4 eV off on average, and up to 0.9 and 1.2; the surface energy is untested."}, "notes": ["The band edges are the crystal's own, and leave out the face's states in the gap.", "The cut leaves half of one plane on each side, and a face that ends in a whole plane can have very different values.", "The cut breaks 9.8 Sr–Se (3.10 to 3.13 Å) and 3.3 Sn–Se (3.09 Å) bonds per nm², for the two new faces together.", "The slab is bare and stoichiometric. A learned potential (PET-OMat) chose its cut and starting positions, from which r²SCAN+rVV10 relaxed it, with its middle held. A reconstruction may have been missed.", "The values leave out spin–orbit coupling.", "The remaining notes are on the crystal's structure and ground state.", "The gap in r²SCAN+rVV10 is typically 20 to 30% too narrow, by our tests."], "caution": "Some of these results are doubtful; see the notes after them.", "values": {"surface_energy_J_per_m2": 0.58, "ionisation_energy_eV": 4.42, "electron_affinity_eV": 2.29, "ionisation_energy_hse06_eV": 4.56, "electron_affinity_hse06_eV": 2.08, "gap_at_face_eV": 1.99, "empty_surface_states_below_conduction_bottom_eV": 0.14, "tensile_surface_stress_averaged_over_directions_N_per_m": 0.4, "outer_atoms_move_out_from_slab_middle_A": {"Sn": -0.24, "Se": -0.03}}, "structure": {"cell": {"a": 9.817, "c": 6.231}, "sites": [["Sr", "8c", 0.1011, 0.2995, 0], ["Sn", "2a", 0, 0, 0.4824], ["Se", "2a", 0, 0, 0.0397], ["Se", "8c", 0.0993, 0.2984, 0.4988]], "relaxed_in": "r²SCAN+rVV10", "starting_structure": "a calculated one from the Alexandria database", "slab": {"atoms": 100, "thickness_A": 24.5, "surface_cell": {"a": 6.23, "b": 19.63, "gamma": 90.0}}}, "ground_state": {"method": "r²SCAN+rVV10", "program": "dft", "energy_above_hull_meV_per_atom": 20, "magnetic_order": "none"}, "notes_on_the_results": {"notes": ["The final run, on a finer mesh than the relaxation's, leaves forces of up to 0.16 eV/Å, so the moves are rough.", "Another cut of this face gives 0.58 J/m², as the mean of its two sides."]}, "run_times": {"this_property": ["The learned potential PET-OMat, first guess at the structure, which DFT may not use (10 atoms): 9 s on 4 vCPUs (AMD EPYC).", "The learned potential PET-OMat, screening and relaxations of candidate slabs, 3 runs (at most 128 atoms): from 36 s (1 face) to 4.3 min (14 faces) on 16 vCPUs, summing to 5.8 min.", "r²SCAN+rVV10 relaxation in a fixed cell, 10 runs (cell with vacuum): from 20 s (20 atoms, 9 k-points, 5 steps) to 2.5 min (100 atoms, 3 k-points, 6 steps) on 16 vCPUs (AMD EPYC), summing to 9.5 min.", "r²SCAN+rVV10 single point, 16 runs: from 14 s (20 atoms, 32 k-points) to 2.4 min (100 atoms, 8 k-points, cell with vacuum) on 16 vCPUs (AMD EPYC), summing to 11 min.", "r²SCAN+rVV10 single point, 6 runs: from 20 s (10 atoms, 64 k-points) to 40 s (40 atoms, 2 k-points, cell with vacuum) on 4 vCPUs (AMD EPYC), summing to 2.9 min.", "r²SCAN+rVV10 single point with band energies, 5 runs (cell with vacuum): from 65 s (30 atoms, 12 k-points, bands at 20 k-points) to 5.2 min (100 atoms, 8 k-points, bands at 10 k-points) on 16 vCPUs (AMD EPYC), summing to 13 min.", "r²SCAN+rVV10 single point with band energies (10 atoms, 45 k-points, bands at 1 k-point): 10 s on 4 vCPUs (AMD EPYC).", "HSE06 single point with band energies (10 atoms, 45 k-points, bands at 7 k-points): 55 s on 16 vCPUs (AMD EPYC).", "HSE06 single point, 5 runs (cell with vacuum): from 30 s (20 atoms, 4 k-points) to 2.1 min (60 atoms, 2 k-points) on 16 vCPUs (AMD EPYC), summing to 5.2 min.", "Together these used 12 vCPU-hours.", "These runs were for 5 cuts of its faces together."]}}